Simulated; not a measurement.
{"formula": "CaCrO3", "space_group": "Pnma", "property": "band gap", "method": {"name": "HSE06, without phonons or spin–orbit coupling", "program": "dft", "known_error": "In our tests on 44 magnetic insulators of 3d metals, HSE06 missed the measured gap, mostly an edge of absorption, by 0.7 eV on average, and was usually too wide."}, "notes": ["HSE06's band edges were sought on its k-mesh, at points where the ground state's bands lie at or near their edges, and where its own levels pointed to a narrower gap. So a place that symmetry doesn't fix is usually taken from those bands, and is only rough.", "Coordinates of k are in the reciprocal axes of the conventional cell.", "The remaining notes are on the crystal's structure and ground state.", "r²SCAN+U can choose the wrong magnetic order, or give one to a crystal that really has none."], "structure": {"cell": {"a": 5.377, "b": 7.401, "c": 5.272}, "sites": [["Ca", "4c", 0.0399, 0.25, 0.4931], ["Cr", "4a", 0, 0, 0], ["O", "4c", 0.4861, 0.25, 0.5682], ["O", "8d", 0.2065, 0.536, 0.7177]], "relaxed_in": "r²SCAN+U (U = 1 eV on Cr)", "starting_structure": "a calculated one from the Materials Project"}, "values": {"band_gap_eV": 2.07, "gap_type": "indirect", "valence_top_at": "near k = (0.45, 0.03, 0.4)", "conduction_bottom_at": "Γ", "least_direct_gap_eV": 2.34, "least_direct_gap_at": "near k = (0.45, 0.03, 0.4)", "sizes_of_the_largest_moments_within_atomic_spheres_μB": {"Cr": 1.64}}, "measured": ["Measured: ordered moment 1.09 μB (orthorhombic perovskite, for Cr).", "Measured: ordered moment 1.38 μB (orthorhombic GdFeO3-type perovskite, powder, for Cr, 1.8 K, zero-field muon spin rotation)."], "ground_state": {"method": "r²SCAN+U", "program": "dft", "energy_above_hull_meV_per_atom": 46, "band_gap_eV": 0.64, "magnetic_order": "antiferromagnetic"}, "run_times": {"this_property": ["HSE06 single point with band energies (20 atoms, 32 k-points, bands at 2 k-points, spin-polarised): 5.4 min on 16 vCPUs (Intel Xeon)."]}}